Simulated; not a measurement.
{"formula": "Ca2Ni2Rh3B4", "space_group": "Fmmm", "property": "optical response and colour of a metal", "method": {"name": "r²SCAN", "program": "dft", "known_error": "In our tests on 21 metals, its reflectance near 633 nm missed the measured one by 4 percentage points in the median, but by 19 to 28 in copper, TiN and AuAl₂, and in an earlier test by 38 in VN."}, "notes": ["The spectrum is that of independent particles, without local fields or spin–orbit coupling. The free electrons' damping isn't calculated, but taken as 0.1 eV. The transitions between bands are smeared by 0.1 eV, and their lifetimes, which would smooth peaks and dips, are left out.", "A reflectance is a flat surface's at normal incidence, and the colour is that of its mirror reflection in daylight. They and ε are means over polarisations. The film is free-standing and has that mean ε, and the sunlight is AM1.5G. The sphere is far smaller than the wavelength, and a value for a range is a mean over photon energy.", "The lowest plasmon is taken as the first energy at which ε₁ rises through zero with an ε₂ under 2, or under 5 if that zero is sharp. The strongest peak of energy loss can lie far higher. Over 8 eV ε₁ often grazes zero, so the plasmon can be many eV wide, and another zero could have counted. Its energy hasn't been tested against measurement."], "structure": {"cell": {"a": 5.325, "b": 9.977, "c": 10.788}, "sites": [["Ca", "8i", 0, 0, 0.3517], ["Ni", "8e", 0.25, 0.25, 0], ["Rh", "4a", 0, 0, 0], ["Rh", "8f", 0.25, 0.25, 0.25], ["B", "16m", 0, 0.1621, 0.126]], "relaxed_in": "r²SCAN", "starting_structure": "a calculated one, made by putting other elements into a structure from the Materials Project or the Crystallography Open Database and relaxing it with the learned potential PET-OMat"}, "values": {"unscreened_plasma_energy_of_free_electrons_eV": 2.65, "least_unscreened_plasma_energy_over_polarisations_eV": 2.09, "polarisation_of_plasmon_and_onset": "along a", "lowest_plasmon_eV": 11.85, "interband_onset_eV": null, "reflectance_percent": {"450 nm": 42, "550 nm": 50, "633 nm": 53, "650 nm": 54}, "permittivity_at_633_nm": {"ε1": -1.8, "ε2": 16}, "interband_ε2": {"0.5 eV": 34, "0.75 eV": 31, "1 eV": 27, "1.25 eV": 25, "1.5 eV": 25, "2 eV": 15, "3 eV": 9.0, "5 eV": 7.7}, "plasmonic_quality_−ε1/ε2_at_633_nm": 0.12, "colour_CIELAB": {"L*": 76, "a*": -2, "b*": 8, "C*": 8}, "sunlight_absorbed_by_an_opaque_piece_percent": 48, "daylight_through_a_10_nm_film_percent": 30, "width_of_hyperbolic_range_eV": 0.0, "absorption_of_a_small_sphere_in_water_um2_per_um3": {"400 to 700 nm": 20, "700 to 1350 nm": 5.1}, "mean_interband_ε2_from_800_to_2500_nm": 28}, "ground_state": {"method": "r²SCAN", "program": "dft", "energy_above_hull_meV_per_atom": 28, "magnetic_order": "none"}, "notes_on_the_results": {"notes": ["The free electrons' plasma energy is 2.65 eV (2.9 along a, 2.9 along b and 2.1 along c). The plasmon is given for light polarised along a, where the crystal conducts best. That polarisation's ε₁ first rises through zero at 0.74 eV, but with an ε₂ of 26 that is too damped to count as a plasmon. The lowest zero that is sharp, or has little loss, is the plasmon at 11.85 eV.", "For light polarised along a, the ε₂ of the transitions between bands is already over 1 at 0.3 eV, the lowest energy that is looked at, so no onset is given. A clear window, in which it stays under 1 just above the plasmon, is looked for only where the plasmon lies under 5 eV.", "At 633 nm, by axis, ε is 5.4 + 13i along a, −6.0 + 15i along b and −4.8 + 19i along c. Depending on the polarisation, it reflects 42% along a, 58% along b and 58% along c, a contrast of 16 points.", "The absorption of a small sphere of it in water has no strong, clear peak between 0.5 and 5 eV, but rises to 52 μm² per μm³ by 5 eV. The sphere's plasmon needs ε₁ near −3.5 and a small ε₂.", "From 5.71 eV to 7.83 eV, ε₁ is negative for one polarisation and positive for another, and that is the widest of several such stretches. But to count as hyperbolic it has to be larger in size than ε₂ in both, and no such range is 0.05 eV wide. Within that stretch it comes nearest at 5.92 eV, where ε is −0.69 + 6.6i along a, 2.2 + 6.2i along b and 1.1 + 7.1i along c."]}, "run_times": {"this_property": ["r²SCAN single point with independent-particle optics (11 atoms, 8×8×8 k-mesh, 143 bands, k·p interpolation between the k-points): 2.4 min on 4 vCPUs (AMD EPYC)."]}}